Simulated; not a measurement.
{"formula": "Dy6FeTe2", "space_group": "P-62m", "property": "electron–phonon coupling and superconductivity", "method": {"name": "An attempt at harmonic phonons and their coupling to the electrons by linear response in r²SCAN, without spin–orbit coupling", "program": "our DFT code", "known_error": "In our tests, several metals that have been made had an imaginary phonon in PBEsol, and of the 48 that didn't, three had one in r²SCAN."}, "notes": ["The run wasn't on the structure given, but on the one to which it relaxes again in r²SCAN without dispersion forces or moments.", "The remaining notes are on the crystal's structure and ground state.", "Dy is calculated as trivalent, with its 4f electrons held in the core, so their moment and levels are left out. Its PAW file is pslibrary's, regenerated with an added f projector that was set by agreement with VASP.", "The ground state's values with spin–orbit coupling are our DFT code's without it, plus the changes that VASP finds in r²SCAN, since our DFT code can't add it with our PAW files that hold 4f electrons in the core.", "r²SCAN+rVV10 can give a metal moments that are too large, or that the real one lacks, and can choose the wrong order."], "values": {"electron_phonon_coupling_lambda": null, "superconducting_temperature_without_4f_moments_K": null}, "structure": {"cell": {"a": 8.253, "c": 3.996}, "sites": [["Dy", "3f", 0.4004, 0, 0], ["Dy", "3g", 0.7622, 0, 0.5], ["Fe", "1a", 0, 0, 0], ["Te", "2d", "1/3", "2/3", 0.5]], "relaxed_in": "r²SCAN+rVV10", "starting_structure": "a measured one from the Crystallography Open Database"}, "ground_state": {"method": "r²SCAN+rVV10", "program": "our DFT code", "energy_above_hull_meV_per_atom": 2, "magnetic_order_without_4f_moments": "ferromagnetic"}, "notes_on_the_results": {"notes": ["No value is given. The ground state has moments, which a run in PBEsol didn't keep, and this calculation is of the crystal without them.", "In r²SCAN it has an imaginary harmonic phonon, of 8.4i meV at q = (0.5, 0, 0) in the reciprocal axes of the cell that is given. The crystal may distort, or be held by its atoms' own motion, or the functional may be wrong. In that phonon, Fe has 82% of the atoms' mean square displacement and Dy 17%. That displacement is 100% in the plane of a and b. Of the mean square motion between Fe and its nearest neighbours (Dy), 17% is along the bonds and the rest across them."]}, "run_times": {"this_property": ["Our DFT code, r²SCAN single point, 2 runs (9 atoms): 14 s (54 k-points) and 30 s (468 k-points) on 4 vCPUs (AMD EPYC).", "Our DFT code, r²SCAN relaxation (9 atoms, 250 k-points, 5 steps): 15 s on 16 vCPUs (AMD EPYC).", "Our DFT code, r²SCAN DFPT electron–phonon coupling with its ground state, Boltzmann resistivity and Eliashberg equations, stopped early after an imaginary phonon (9 atoms, 324 k-points, 12-point q-mesh): 6.4 min on 60 vCPUs (Intel Xeon).", "Together these used 6.5 vCPU-hours."]}}